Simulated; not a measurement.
{"material": "amorphous Hf₀.₇Al₀.₃O₁.₈₅ on AlGaAs₂", "family": "amorphous insulators on silicon, germanium and other cubic channels", "design": {"channel": "AlGaAs2", "host": "Hf", "guest": "Al", "share": 0.3, "nitrogen": 0}, "what": "one periodic stack of amorphous Hf₀.₇Al₀.₃O₁.₈₅ and AlGaAs₂(001), with two interfaces", "formula": "Al38Ga24Hf33As40O99", "method": "A stack is periodic, with two abrupt interfaces on AlGaAs₂(001), and has no native oxide, interlayer, hydrogen or fixed charge. Both of the channel's faces end in Al and Ga. The insulator has just enough extra anions to take the electrons of the faces' cut bonds. The channel is an unstrained, ordered cell of eight atoms, and not a random alloy. The insulator was melted and quenched between the faces by the learned potential PET-MAD, with every mass set to 25 u, under restraints that keep the channel whole, its back bonds free of anions, the anions apart and the film unpolarised. Then r²SCAN relaxed it for up to about eight steps at one k-point, with the channel's inner planes held, and lined up the two sides by the potentials at their atoms. The insulator's edges are medians over 6 cells of the glass alone, which PET-MAD quenched and r²SCAN relaxed. They are from PBE0 with 1/ε∞ of exact exchange, in one snapshot of PET-MAD's zero-point and 300 K vibrations. The channel's edges are HSE06's at r²SCAN's lattice, with the valence edge raised as spin–orbit coupling raises r²SCAN's. The code is our DFT code, but for the channel's lattice and spin–orbit shift and the glass's ε∞, which are VASP's.", "check_against_measurements": {"summary": "This method failed its check, against internal photoemission from one group on 12 channels and photoemission from seven groups on silicon. Between channels, a change in the insulator's conduction edge over the channel's valence edge was 0.68 eV off (root mean square), where 0.5 was allowed and predicting no change gives 0.70. A change of insulator was 0.69 eV off for electrons, against 0.64, and 0.87 for holes, against 0.92. Without silica, both were about twice as far off as predicting no change. Against internal photoemission, the conduction edges of insulators other than silica lay 0.5 eV too low on silicon, on average, and 0.5 eV too high on germanium. Barriers for holes were 0.7 eV too high on average, and Al₂O₃'s and HfO₂'s on silicon 0.9 to 2.3 eV too high. Nine of the alloy channels weren't compared, SiGe among them. The channel's gap, which the barrier for electrons subtracts, is unchecked, as are the density, the permittivity and the bonds.", "properties": {}}, "caveats": ["The potential feels no long-range field, and it sets where the ions near the interface end up, and so the interface's dipole. Melting eight pairs again in r²SCAN moved their mean barriers by up to 0.7 eV, and the standard errors leave that out.", "A stack has a gap if r²SCAN gives it over 0.3 eV at its one k-point. The others are averaged in, and the mean is unsound if they are the majority.", "By our own rule, a cell is partly crystallised if its cations' strongest Bragg peak is over half a perfect crystal's. Glassy ones have 0.15 to 0.4 of it, and some lie between.", "The hybrid's gaps of these glasses can miss those of real films by about 2 eV either way. Silica's is 9.9 eV against a measured 8.9 (Afanas'ev and Stesmans, 2000)."], "this_stack": {"electron_barrier_ev": 1.004, "hole_barrier_ev": 3.636, "r2scan_gap_at_one_k_point_ev": 2.15}, "mean_of_all_stacks": {"electron_barrier_ev": 1.351, "hole_barrier_ev": 3.29, "percent_with_a_gap": 100.0}, "partly_crystallised": false, "strongest_bragg_peak_of_the_cations": 0.186, "mean_atom_of_the_channel_faces": {"bonds_to_insulator_anions": 2.125, "bonds_to_insulator_cations": 0.125, "bonds_along_the_face": 0.0, "share_with_under_four_bonds": 0.0}, "largest_force_left_ev_angstrom": 0.034, "quench_ps": 13.8, "structure_from_learned_potential": {"lattice_angstrom": [[11.347, 0.0, 0.0], [0.0, 11.347, 0.0], [0.0, 0.0, 30.62]], "sites_fractional": [["Al", 0.0019, 0.0304, 0.4862], ["Ga", 0.2361, 0.2047, 0.4624], ["Al", 0.0005, 0.4744, 0.4674], ["Ga", 0.2458, 0.7683, 0.4613], ["Al", 0.4928, 0.9715, 0.4781], ["Ga", 0.7794, 0.2782, 0.4567], ["Al", 0.5251, 0.5132, 0.4612], ["Ga", 0.7412, 0.7281, 0.4443], ["As", 0.132, 0.3636, 0.4196], ["As", 0.3839, 0.1055, 0.4185], ["As", 0.1038, 0.8865, 0.4225], ["As", 0.3713, 0.6244, 0.4199], ["As", 0.6278, 0.3769, 0.4131], ["As", 0.8919, 0.1275, 0.4192], ["As", 0.6195, 0.8842, 0.4158], ["As", 0.8909, 0.6075, 0.414], ["Al", 0.0039, 0.2514, 0.3704], ["Ga", 0.2453, 0.9956, 0.3728], ["Al", 0.0034, 0.7525, 0.3714], ["Ga", 0.2501, 0.4982, 0.3727], ["Al", 0.4949, 0.2436, 0.3714], ["Ga", 0.7546, 0.0064, 0.3724], ["Al", 0.4968, 0.7515, 0.3715], ["Ga", 0.7524, 0.4998, 0.3677], ["As", 0.1246, 0.125, 0.3243], ["As", 0.3754, 0.375, 0.3243], ["As", 0.1246, 0.625, 0.3243], ["As", 0.3754, 0.875, 0.3243], ["As", 0.6246, 0.125, 0.3243], ["As", 0.8754, 0.375, 0.3243], ["As", 0.6246, 0.625, 0.3243], ["As", 0.8754, 0.875, 0.3243], ["Al", 0.0, 0.0, 0.2779], ["Ga", 0.25, 0.25, 0.2779], ["Al", 0.0, 0.5, 0.2779], ["Ga", 0.25, 0.75, 0.2779], ["Al", 0.5, 0.0, 0.2779], ["Ga", 0.75, 0.25, 0.2779], ["Al", 0.5, 0.5, 0.2779], ["Ga", 0.75, 0.75, 0.2779], ["As", 0.1246, 0.375, 0.2316], ["As", 0.3754, 0.125, 0.2316], ["As", 0.1246, 0.875, 0.2316], ["As", 0.3754, 0.625, 0.2316], ["As", 0.6246, 0.375, 0.2316], ["As", 0.8754, 0.125, 0.2316], ["As", 0.6246, 0.875, 0.2316], ["As", 0.8754, 0.625, 0.2316], ["Al", 0.0, 0.25, 0.1853], ["Ga", 0.25, 0.0, 0.1853], ["Al", 0.0, 0.75, 0.1853], ["Ga", 0.25, 0.5, 0.1853], ["Al", 0.5, 0.25, 0.1853], ["Ga", 0.75, 0.0, 0.1853], ["Al", 0.5, 0.75, 0.1853], ["Ga", 0.75, 0.5, 0.1853], ["As", 0.1246, 0.125, 0.139], ["As", 0.3754, 0.375, 0.139], ["As", 0.1246, 0.625, 0.139], ["As", 0.3754, 0.875, 0.139], ["As", 0.6246, 0.125, 0.139], ["As", 0.8754, 0.375, 0.139], ["As", 0.6246, 0.625, 0.139], ["As", 0.8754, 0.875, 0.139], ["Al", 0.0032, 0.004, 0.0903], ["Ga", 0.255, 0.2393, 0.0903], ["Al", 0.0101, 0.4909, 0.0945], ["Ga", 0.2515, 0.7483, 0.0913], ["Al", 0.4953, 0.0057, 0.0931], ["Ga", 0.7508, 0.2524, 0.0897], ["Al", 0.5068, 0.4998, 0.0923], ["Ga", 0.7499, 0.7466, 0.0946], ["As", 0.1316, 0.3693, 0.0452], ["As", 0.3869, 0.1267, 0.0406], ["As", 0.1297, 0.8773, 0.0446], ["As", 0.3932, 0.6337, 0.0468], ["As", 0.6269, 0.38, 0.0428], ["As", 0.8913, 0.1426, 0.0405], ["As", 0.6191, 0.876, 0.0501], ["As", 0.8877, 0.6227, 0.0545], ["Al", 0.9959, 0.3003, 0.9876], ["Ga", 0.2648, 0.9888, 0.9963], ["Al", 0.9753, 0.7682, 0.0066], ["Ga", 0.287, 0.4805, 0.0078], ["Al", 0.4872, 0.282, 0.9909], ["Ga", 0.7642, 0.9933, 0.0116], ["Al", 0.4783, 0.787, 0.9976], ["Ga", 0.7708, 0.5075, 0.005], ["O", 0.4878, 0.8632, 0.8352], ["O", 0.0297, 0.8032, 0.7972], ["O", 0.7723, 0.2887, 0.7349], ["Hf", 0.4232, 0.2219, 0.7245], ["Hf", 0.5292, 0.4916, 0.5672], ["O", 0.7473, 0.8852, 0.6633], ["O", 0.5484, 0.8683, 0.5227], ["O", 0.3396, 0.177, 0.6019], ["O", 0.7314, 0.1765, 0.6597], ["Hf", 0.2199, 0.0416, 0.7661], ["O", 0.8383, 0.1713, 0.5746], ["O", 0.5417, 0.1062, 0.5067], ["O", 0.713, 0.4935, 0.5533], ["O", 0.0366, 0.7034, 0.868], ["O", 0.4874, 0.2908, 0.7829], ["O", 0.6213, 0.6305, 0.4743], ["O", 0.2754, 0.4286, 0.8116], ["Hf", 0.115, 0.6273, 0.9256], ["Hf", 0.3219, 0.5414, 0.8611], ["O", 0.0228, 0.922, 0.5304], ["Hf", 0.9153, 0.0769, 0.8406], ["Hf", 0.445, 0.3094, 0.6325], ["O", 0.9096, 0.4994, 0.7786], ["O", 0.572, 0.2136, 0.95], ["O", 0.9358, 0.5061, 0.5708], ["O", 0.0184, 0.3194, 0.756], ["Al", 0.8689, 0.8635, 0.5337], ["O", 0.5546, 0.7759, 0.9458], ["Hf", 0.8238, 0.353, 0.5525], ["Al", 0.4851, 0.0186, 0.84], ["Hf", 0.7372, 0.5694, 0.7734], ["Hf", 0.74, 0.7847, 0.9494], ["O", 0.6972, 0.544, 0.708], ["Hf", 0.4129, 0.7757, 0.676], ["O", 0.5899, 0.1235, 0.7436], ["Hf", 0.3587, 0.2726, 0.829], ["Hf", 0.6602, 0.0444, 0.6908], ["O", 0.4743, 0.6449, 0.8718], ["O", 0.8053, 0.7313, 0.7522], ["O", 0.5304, 0.3026, 0.573], ["O", 0.9876, 0.1864, 0.6777], ["O", 0.2644, 0.9208, 0.8808], ["O", 0.7156, 0.2492, 0.5133], ["Hf", 0.4444, 0.7354, 0.7944], ["Hf", 0.9499, 0.896, 0.7503], ["Hf", 0.3763, 0.8011, 0.5435], ["O", 0.2226, 0.7294, 0.5237], ["Hf", 0.7094, 0.0762, 0.5429], ["O", 0.1963, 0.065, 0.9523], ["O", 0.2929, 0.9135, 0.659], ["O", 0.2622, 0.7016, 0.8964], ["O", 0.4746, 0.65, 0.5401], ["Al", 0.8099, 0.6191, 0.5753], ["O", 0.9895, 0.7095, 0.9553], ["O", 0.5293, 0.9305, 0.6676], ["Al", 0.1657, 0.3631, 0.7769], ["Hf", 0.2554, 0.5127, 0.6689], ["O", 0.13, 0.1195, 0.4985], ["O", 0.0254, 0.2897, 0.9301], ["O", 0.1054, 0.5281, 0.6269], ["Hf", 0.9741, 0.1329, 0.617], ["O", 0.7739, 0.9249, 0.5752], ["O", 0.7018, 0.9826, 0.954], ["O", 0.6079, 0.1223, 0.8397], ["O", 0.9612, 0.7907, 0.6932], ["O", 0.7393, 0.6188, 0.9633], ["O", 0.8216, 0.0236, 0.729], ["O", 0.2564, 0.2376, 0.7702], ["O", 0.8945, 0.3772, 0.4904], ["Hf", 0.6391, 0.098, 0.9128], ["Hf", 0.1779, 0.7995, 0.8389], ["O", 0.6809, 0.4142, 0.808], ["O", 0.4827, 0.1474, 0.6644], ["O", 0.5541, 0.3395, 0.6913], ["O", 0.0806, 0.5552, 0.5041], ["O", 0.447, 0.8006, 0.7371], ["Hf", 0.1281, 0.8394, 0.6659], ["O", 0.4932, 0.4139, 0.5051], ["O", 0.1795, 0.4731, 0.894], ["O", 0.8102, 0.8191, 0.8933], ["Al", 0.9346, 0.3673, 0.8135], ["O", 0.6788, 0.4208, 0.9036], ["O", 0.3383, 0.0691, 0.7235], ["O", 0.8527, 0.9279, 0.8166], ["O", 0.3599, 0.883, 0.4842], ["O", 0.3246, 0.2275, 0.5165], ["O", 0.577, 0.0258, 0.5919], ["O", 0.7563, 0.6293, 0.8375], ["Al", 0.1229, 0.9138, 0.574], ["O", 0.677, 0.7074, 0.5753], ["O", 0.0151, 0.0715, 0.7791], ["O", 0.2861, 0.6671, 0.8139], ["Hf", 0.7902, 0.7224, 0.6841], ["Hf", 0.0784, 0.6312, 0.5608], ["Al", 0.569, 0.5578, 0.6739], ["Hf", 0.731, 0.3498, 0.6734], ["O", 0.9253, 0.7225, 0.5572], ["O", 0.0805, 0.3277, 0.8301], ["O", 0.1912, 0.5775, 0.977], ["O", 0.8068, 0.1631, 0.8932], ["O", 0.0624, 0.0443, 0.8688], ["O", 0.3828, 0.3838, 0.9768], ["O", 0.2352, 0.6979, 0.6787], ["O", 0.8415, 0.0101, 0.5034], ["Hf", 0.6051, 0.5143, 0.8583], ["Hf", 0.8822, 0.7557, 0.8413], ["O", 0.9022, 0.42, 0.8661], ["O", 0.4512, 0.412, 0.8619], ["O", 0.1088, 0.9447, 0.7219], ["O", 0.8495, 0.2252, 0.808], ["O", 0.3653, 0.0931, 0.8184], ["Hf", 0.8292, 0.3381, 0.9124], ["Hf", 0.633, 0.8583, 0.6112], ["O", 0.2654, 0.982, 0.5666], ["O", 0.8503, 0.8559, 0.9957], ["O", 0.0496, 0.9722, 0.622], ["O", 0.3639, 0.8651, 0.9692], ["O", 0.2413, 0.2178, 0.8797], ["O", 0.8447, 0.6219, 0.6334], ["Al", 0.9455, 0.4895, 0.6314], ["Al", 0.998, 0.461, 0.7319], ["Hf", 0.4155, 0.8266, 0.9045], ["O", 0.6036, 0.4641, 0.6294], ["O", 0.3741, 0.4674, 0.609], ["Al", 0.1992, 0.0633, 0.8968], ["O", 0.4929, 0.9972, 0.8985], ["O", 0.7683, 0.7788, 0.5012], ["O", 0.4201, 0.5862, 0.6849], ["O", 0.1537, 0.4772, 0.7287], ["Al", 0.4812, 0.2531, 0.5203], ["O", 0.9133, 0.459, 0.687], ["Al", 0.6229, 0.7293, 0.5204], ["Hf", 0.9173, 0.1776, 0.7352], ["Hf", 0.4083, 0.0205, 0.624], ["O", 0.4428, 0.8267, 0.6046], ["Al", 0.1241, 0.3258, 0.8865], ["O", 0.8671, 0.3893, 0.9755], ["Al", 0.2337, 0.1471, 0.5556], ["O", 0.3243, 0.3424, 0.6834], ["O", 0.5641, 0.6093, 0.7899], ["O", 0.1018, 0.1906, 0.583], ["Hf", 0.6597, 0.2402, 0.7886], ["O", 0.2578, 0.8899, 0.7923], ["O", 0.1391, 0.7752, 0.6001], ["O", 0.6017, 0.7099, 0.6611], ["O", 0.8458, 0.3618, 0.6201]]}, "structure_after_r2scan": {"lattice_angstrom": [[11.347, 0.0, 0.0], [0.0, 11.347, 0.0], [0.0, 0.0, 30.62]], "sites_fractional": [["Al", 0.9947, 0.0313, 0.4857], ["Ga", 0.2299, 0.2055, 0.4624], ["Al", 0.9951, 0.4743, 0.4671], ["Ga", 0.2398, 0.7693, 0.4606], ["Al", 0.4861, 0.9718, 0.4773], ["Ga", 0.7728, 0.2787, 0.4568], ["Al", 0.5186, 0.5138, 0.4607], ["Ga", 0.7363, 0.7276, 0.4443], ["As", 0.1297, 0.3639, 0.4201], ["As", 0.3789, 0.1065, 0.4188], ["As", 0.0996, 0.8875, 0.4222], ["As", 0.3661, 0.6255, 0.42], ["As", 0.6241, 0.3775, 0.4132], ["As", 0.8865, 0.1285, 0.4198], ["As", 0.6164, 0.8837, 0.4158], ["As", 0.887, 0.6085, 0.4148], ["Al", 0.0024, 0.2507, 0.3707], ["Ga", 0.2435, 0.9945, 0.3723], ["Al", 0.0013, 0.751, 0.3712], ["Ga", 0.2483, 0.4972, 0.3721], ["Al", 0.4936, 0.2426, 0.3714], ["Ga", 0.7529, 0.0049, 0.3722], ["Al", 0.495, 0.7499, 0.3713], ["Ga", 0.7512, 0.499, 0.3677], ["As", 0.1246, 0.125, 0.3243], ["As", 0.3754, 0.375, 0.3243], ["As", 0.1246, 0.625, 0.3243], ["As", 0.3754, 0.875, 0.3243], ["As", 0.6246, 0.125, 0.3243], ["As", 0.8754, 0.375, 0.3243], ["As", 0.6246, 0.625, 0.3243], ["As", 0.8754, 0.875, 0.3243], ["Al", 0.0, 0.0, 0.2779], ["Ga", 0.25, 0.25, 0.2779], ["Al", 0.0, 0.5, 0.2779], ["Ga", 0.25, 0.75, 0.2779], ["Al", 0.5, 0.0, 0.2779], ["Ga", 0.75, 0.25, 0.2779], ["Al", 0.5, 0.5, 0.2779], ["Ga", 0.75, 0.75, 0.2779], ["As", 0.1246, 0.375, 0.2316], ["As", 0.3754, 0.125, 0.2316], ["As", 0.1246, 0.875, 0.2316], ["As", 0.3754, 0.625, 0.2316], ["As", 0.6246, 0.375, 0.2316], ["As", 0.8754, 0.125, 0.2316], ["As", 0.6246, 0.875, 0.2316], ["As", 0.8754, 0.625, 0.2316], ["Al", 0.0, 0.25, 0.1853], ["Ga", 0.25, 0.0, 0.1853], ["Al", 0.0, 0.75, 0.1853], ["Ga", 0.25, 0.5, 0.1853], ["Al", 0.5, 0.25, 0.1853], ["Ga", 0.75, 0.0, 0.1853], ["Al", 0.5, 0.75, 0.1853], ["Ga", 0.75, 0.5, 0.1853], ["As", 0.1246, 0.125, 0.139], ["As", 0.3754, 0.375, 0.139], ["As", 0.1246, 0.625, 0.139], ["As", 0.3754, 0.875, 0.139], ["As", 0.6246, 0.125, 0.139], ["As", 0.8754, 0.375, 0.139], ["As", 0.6246, 0.625, 0.139], ["As", 0.8754, 0.875, 0.139], ["Al", 0.0022, 0.0041, 0.0903], ["Ga", 0.2528, 0.2412, 0.09], ["Al", 0.0091, 0.4917, 0.0941], ["Ga", 0.2501, 0.7494, 0.0918], ["Al", 0.4935, 0.0068, 0.0926], ["Ga", 0.75, 0.2528, 0.0903], ["Al", 0.5049, 0.5011, 0.0925], ["Ga", 0.7481, 0.7477, 0.095], ["As", 0.1278, 0.3701, 0.0437], ["As", 0.3828, 0.127, 0.0397], ["As", 0.1259, 0.875, 0.0443], ["As", 0.3902, 0.6349, 0.0468], ["As", 0.6235, 0.3783, 0.0436], ["As", 0.8882, 0.1432, 0.0399], ["As", 0.6153, 0.8735, 0.0494], ["As", 0.8829, 0.6223, 0.0548], ["Al", 0.9871, 0.2995, 0.9873], ["Ga", 0.257, 0.9898, 0.9962], ["Al", 0.969, 0.7668, 0.0069], ["Ga", 0.2855, 0.4815, 0.0073], ["Al", 0.485, 0.2824, 0.9914], ["Ga", 0.7599, 0.9936, 0.0117], ["Al", 0.4716, 0.7875, 0.997], ["Ga", 0.7634, 0.508, 0.0059], ["O", 0.4771, 0.8651, 0.8345], ["O", 0.0174, 0.806, 0.7968], ["O", 0.7586, 0.2912, 0.7343], ["Hf", 0.4096, 0.223, 0.7239], ["Hf", 0.5217, 0.4915, 0.5665], ["O", 0.7351, 0.8855, 0.6628], ["O", 0.5403, 0.8682, 0.5228], ["O", 0.3272, 0.1772, 0.6014], ["O", 0.7172, 0.1792, 0.6594], ["Hf", 0.2072, 0.0422, 0.7658], ["O", 0.8309, 0.1723, 0.5746], ["O", 0.5351, 0.1058, 0.5068], ["O", 0.7045, 0.494, 0.5525], ["O", 0.0257, 0.7063, 0.8682], ["O", 0.4745, 0.2924, 0.7818], ["O", 0.6153, 0.6304, 0.4742], ["O", 0.2622, 0.4289, 0.8113], ["Hf", 0.108, 0.6263, 0.9256], ["Hf", 0.31, 0.5425, 0.8602], ["O", 0.0138, 0.9224, 0.5299], ["Hf", 0.9045, 0.0778, 0.8402], ["Hf", 0.4291, 0.3084, 0.6313], ["O", 0.8949, 0.4989, 0.7787], ["O", 0.5727, 0.2156, 0.9505], ["O", 0.9266, 0.5071, 0.5709], ["O", 0.0045, 0.3203, 0.7557], ["Al", 0.8603, 0.8648, 0.5336], ["O", 0.5458, 0.7767, 0.9449], ["Hf", 0.8165, 0.3541, 0.5519], ["Al", 0.4743, 0.0201, 0.8401], ["Hf", 0.7221, 0.5707, 0.7733], ["Hf", 0.7314, 0.7863, 0.9507], ["O", 0.6836, 0.5431, 0.7079], ["Hf", 0.4012, 0.7754, 0.6751], ["O", 0.5781, 0.1254, 0.7426], ["Hf", 0.3474, 0.2741, 0.8286], ["Hf", 0.6465, 0.0461, 0.6899], ["O", 0.4623, 0.6461, 0.8716], ["O", 0.7911, 0.7313, 0.7512], ["O", 0.5191, 0.3036, 0.573], ["O", 0.9759, 0.1852, 0.6775], ["O", 0.2542, 0.9232, 0.8804], ["O", 0.7062, 0.2516, 0.5137], ["Hf", 0.4306, 0.739, 0.7937], ["Hf", 0.9375, 0.8971, 0.7498], ["Hf", 0.3688, 0.8005, 0.5424], ["O", 0.2133, 0.7324, 0.5235], ["Hf", 0.7019, 0.0774, 0.5429], ["O", 0.187, 0.0658, 0.9522], ["O", 0.2807, 0.9135, 0.6586], ["O", 0.251, 0.7044, 0.8952], ["O", 0.4659, 0.6491, 0.5395], ["Al", 0.8004, 0.6195, 0.5748], ["O", 0.982, 0.7032, 0.9564], ["O", 0.5165, 0.9309, 0.6672], ["Al", 0.1516, 0.3628, 0.7771], ["Hf", 0.2437, 0.5122, 0.6689], ["O", 0.1235, 0.1201, 0.4992], ["O", 0.0143, 0.2895, 0.9296], ["O", 0.0946, 0.527, 0.6271], ["Hf", 0.9664, 0.1331, 0.6166], ["O", 0.7648, 0.9255, 0.5752], ["O", 0.6933, 0.9825, 0.954], ["O", 0.5957, 0.1251, 0.8392], ["O", 0.949, 0.7921, 0.6929], ["O", 0.7285, 0.6213, 0.9652], ["O", 0.808, 0.025, 0.7289], ["O", 0.2431, 0.2377, 0.7704], ["O", 0.8888, 0.3769, 0.4903], ["Hf", 0.6304, 0.0966, 0.9129], ["Hf", 0.1659, 0.8016, 0.839], ["O", 0.666, 0.4157, 0.8081], ["O", 0.4684, 0.1475, 0.6642], ["O", 0.5401, 0.3425, 0.6893], ["O", 0.0749, 0.5533, 0.5044], ["O", 0.4344, 0.8016, 0.7361], ["Hf", 0.1164, 0.8394, 0.6656], ["O", 0.4869, 0.4139, 0.5046], ["O", 0.1664, 0.4733, 0.8925], ["O", 0.8006, 0.8165, 0.894], ["Al", 0.9201, 0.3667, 0.8133], ["O", 0.6676, 0.4248, 0.9044], ["O", 0.3252, 0.0696, 0.7235], ["O", 0.8403, 0.9292, 0.8172], ["O", 0.3532, 0.8836, 0.4834], ["O", 0.3179, 0.2277, 0.5165], ["O", 0.5674, 0.0265, 0.5926], ["O", 0.7434, 0.6307, 0.8371], ["Al", 0.1142, 0.912, 0.5732], ["O", 0.6673, 0.7076, 0.575], ["O", 0.0017, 0.0732, 0.7783], ["O", 0.2738, 0.6688, 0.8134], ["Hf", 0.7775, 0.7227, 0.6836], ["Hf", 0.0689, 0.6307, 0.5606], ["Al", 0.5562, 0.5571, 0.6735], ["Hf", 0.719, 0.3536, 0.6725], ["O", 0.9157, 0.7229, 0.5567], ["O", 0.0663, 0.3271, 0.8297], ["O", 0.1962, 0.5798, 0.9742], ["O", 0.7964, 0.1631, 0.8924], ["O", 0.0518, 0.0438, 0.8681], ["O", 0.3808, 0.3834, 0.9765], ["O", 0.2227, 0.6979, 0.6781], ["O", 0.8332, 0.0123, 0.5036], ["Hf", 0.594, 0.5167, 0.859], ["Hf", 0.8708, 0.7565, 0.8416], ["O", 0.8871, 0.4168, 0.866], ["O", 0.4396, 0.4132, 0.8609], ["O", 0.0969, 0.9449, 0.7216], ["O", 0.8358, 0.2249, 0.807], ["O", 0.355, 0.0946, 0.8182], ["Hf", 0.8159, 0.3374, 0.9132], ["Hf", 0.622, 0.8589, 0.6103], ["O", 0.2552, 0.9828, 0.5665], ["O", 0.847, 0.8576, 0.9952], ["O", 0.0404, 0.9723, 0.6211], ["O", 0.356, 0.8653, 0.9691], ["O", 0.2289, 0.2183, 0.879], ["O", 0.834, 0.6225, 0.633], ["Al", 0.9346, 0.4903, 0.6314], ["Al", 0.9846, 0.4627, 0.7321], ["Hf", 0.4057, 0.8274, 0.9046], ["O", 0.5965, 0.4681, 0.6285], ["O", 0.3624, 0.4683, 0.6094], ["Al", 0.1878, 0.0642, 0.8966], ["O", 0.4828, 0.9987, 0.8984], ["O", 0.7603, 0.7806, 0.5011], ["O", 0.4078, 0.5861, 0.6846], ["O", 0.1408, 0.4775, 0.7293], ["Al", 0.4745, 0.2534, 0.5196], ["O", 0.9007, 0.4604, 0.6869], ["Al", 0.6157, 0.7298, 0.5198], ["Hf", 0.9029, 0.1792, 0.7346], ["Hf", 0.3956, 0.0202, 0.6237], ["O", 0.4316, 0.8271, 0.604], ["Al", 0.1115, 0.3259, 0.886], ["O", 0.8586, 0.3895, 0.9757], ["Al", 0.2228, 0.1476, 0.5543], ["O", 0.3098, 0.3412, 0.6833], ["O", 0.5507, 0.6132, 0.7894], ["O", 0.0928, 0.1937, 0.5831], ["Hf", 0.6465, 0.2417, 0.7881], ["O", 0.2465, 0.8908, 0.7919], ["O", 0.1277, 0.7745, 0.6], ["O", 0.5892, 0.7098, 0.6609], ["O", 0.8353, 0.3634, 0.6198]]}, "definitions": "The barrier for holes is the channel's valence edge less the insulator's, and that for electrons is the insulator's conduction edge less the channel's. By our own rule, the glass's valence edge passes over one filled level for every 20 anions, which in oxides usually puts it 0.2 to 0.7 eV under the highest, and with nitrogen can put it further. Its conduction edge passes over up to as many empty levels that are spread over fewer than ten atoms.", "run_times": ["r²SCAN and HSE06 on the channel's crystal in our DFT code (8 atoms): 41 s on 16 vCPUs (AMD EPYC).", "melt, quench and vibrations of the glass with PET-MAD, 6 runs (114 atoms): 2,317 to 2,909 s each on 4 vCPUs (AMD EPYC).", "r²SCAN relaxation of the glass in our DFT code, 6 runs (114 atoms): 196 to 564 s each on 16 vCPUs (AMD EPYC, Intel Xeon).", "levels of the glass in our DFT code, once with HSE06 and twice with dielectric-dependent PBE0, 6 runs (114 atoms): 466 to 752 s each on 16 vCPUs (AMD EPYC).", "melt and quench of the insulator on the channel with PET-MAD, 10 runs (234 atoms): 655 to 1,083 s each on 16 vCPUs (AMD EPYC, Intel Xeon).", "r²SCAN relaxation of the stack in our DFT code, 10 runs (234 atoms): 246 to 493 s each on 16 vCPUs (AMD EPYC, Intel Xeon)."]}